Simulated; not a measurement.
{"formula": "Pb3O4", "space_group": "P4_2/mbc", "property": "Seebeck coefficient against doping and temperature", "of": {"carriers": "holes"}, "method": {"name": "Boltzmann equation at a constant relaxation time, on HSE06's bands with spin–orbit coupling, as our own script fitted them to its levels and r²SCAN's", "program": "The DFT code and BoltzTraP2 26.3.1", "known_error": "In our only tests with gaps over 1 eV in r²SCAN, on three oxides and TiCoSb, whose gaps reach 2.2 eV, it fell short of all 14 measured coefficients, typically by a third. Our checks add no k-points between the lines that a note describes, so a value can occasionally be off by several times what they show, above all where many bands cross near an edge, as in a supercell."}, "notes": ["Each mass is that of one parabolic band with as many holes and the same conductivity or Seebeck coefficient.", "The values without an axis are for grains of all orientations side by side.", "While one sign of carrier conducts, the coefficient depends on how the relaxation time changes with energy, and not on its length. The second set of values has scattering in proportion to the density of states, which in doped crystals missed measurements by more, nearly always falling short, and sometimes had the wrong sign.", "The highest power factor is sought among the dopings of 10¹⁷ to 10²¹ per cm³ that give the coefficient the carriers' own sign, and leave the Fermi level within 0.5 eV of the gap.", "Doping only moves the Fermi level in the static crystal's bands, which is crude at 10²¹ per cm³. Phonon drag and polarons are left out, and whether the crystal can be so doped or so heated isn't calculated.", "The remaining notes are on the crystal's structure and ground state.", "The gap in r²SCAN is typically 20 to 30% too narrow, by our tests."], "values": {"net_doping_per_cm3": [1e+18, 1e+19, 1e+20, 1e+21], "seebeck_coefficient_microvolt_per_K": {"300 K": [642, 444, 253, 90], "600 K": [724, 526, 329, 138], "900 K": [758, 559, 361, 163]}, "seebeck_coefficient_with_scattering_by_density_of_states_microvolt_per_K": {"300 K": [577, 380, 195, 82], "600 K": [688, 490, 296, 121], "900 K": [733, 534, 337, 145]}, "seebeck_coefficient_by_axis_microvolt_per_K": {"a": {"300 K": [633, 435, 245, 91], "600 K": [724, 526, 330, 144], "900 K": [764, 566, 368, 173]}, "c": {"300 K": [656, 458, 266, 89], "600 K": [724, 526, 328, 130], "900 K": [749, 550, 352, 149]}}, "conductivity_over_relaxation_time_1e18_per_ohm_m_s": {"300 K": [0.017, 0.17, 1.7, 14], "600 K": [0.014, 0.14, 1.4, 13], "900 K": [0.013, 0.13, 1.3, 12]}, "conductivity_over_relaxation_time_by_axis_1e18_per_ohm_m_s": {"a": {"300 K": [0.016, 0.16, 1.5, 12], "600 K": [0.013, 0.13, 1.3, 12], "900 K": [0.011, 0.12, 1.1, 11]}, "c": {"300 K": [0.02, 0.2, 2.0, 18], "600 K": [0.018, 0.18, 1.8, 16], "900 K": [0.015, 0.15, 1.5, 14]}}, "fermi_level_below_the_valence_band_top_eV": {"300 K": [-0.13, -0.07, 0.0, 0.09], "600 K": [-0.32, -0.2, -0.07, 0.08], "900 K": [-0.52, -0.34, -0.16, 0.05]}, "conductivity_mass_in_electron_masses": {"300 K": [1.6, 1.6, 1.7, 2.1], "600 K": [2.0, 2.0, 2.0, 2.2], "900 K": [2.2, 2.2, 2.2, 2.4]}, "seebeck_mass_in_electron_masses": {"300 K": [3.2, 3.2, 3.2, 3.2], "600 K": [3.0, 3.0, 3.0, 2.7], "900 K": [2.6, 2.6, 2.6, 2.3]}, "highest_power_factor_over_relaxation_time_1e10_W_per_m_K2_s": {"300 K": 14, "600 K": 26, "900 K": 32}, "doping_at_that_power_factor_per_cm3": {"300 K": 4e+20, "600 K": 7e+20, "900 K": 8e+20}, "seebeck_coefficient_at_that_power_factor_microvolt_per_K": {"300 K": 153, "600 K": 173, "900 K": 183}, "gap_of_these_bands_eV": 2.04}, "structure": {"cell": {"a": 8.903, "c": 6.629}, "sites": [["Pb", "4d", 0, 0.5, 0.25], ["Pb", "8h", 0.1453, 0.1641, 0], ["O", "8g", 0.329, 0.829, 0.25], ["O", "8h", 0.0946, 0.6341, 0]], "relaxed_in": "r²SCAN", "starting_structure": "a measured one from the Crystallography Open Database"}, "ground_state": {"method": "r²SCAN", "program": "dft", "energy_above_hull_meV_per_atom": 0, "magnetic_order": "none"}, "notes_on_the_results": {"notes": ["The bands are r²SCAN's, corrected by a fit to HSE06's own levels at 36 k-points. Near the edges the fit misses a point that is left out of it by about 3 meV, on average.", "The bands have a gap of 2.04 eV, against a gap of 1.48 eV in r²SCAN with spin–orbit coupling.", "Within 0.3 eV of their top, the valence bands have maxima at M (one valley, shared by 2 bands) and at Γ (one valley, 0.09 eV lower). Valleys with a barrier of under 15 meV between them count as one. Where two bands cross, the interpolation can make the crossing look like a valley.", "The sums count the calculated bands' states within 1.2 eV of the band edges, with BoltzTraP2's limit on the Fermi function's argument (fd._FD_XMAX) set to 60. For the second set, our script finds the mean squared velocity at each energy in bins of 0.005 meV, on up to eight randomly shifted k-meshes.", "BoltzTraP2 interpolated the bands from 395 k-points that symmetry leaves distinct, and misses further points near the edges by about 1 meV. The crystal's lattice planes lie up to 8.9 Å apart, so each k-point near a band edge was put on a line of 12 across the zone, at right angles to those planes. As a check, the sums were repeated with lines of half as many, and with a Fourier series that is smoother from one line to the next, each time with other random shifts. That changes the given tables of Seebeck coefficients and conductivities by 4% or less, with a coefficient's size taken as at least 86 μV/K and at most 500.", "The remaining notes are on the crystal's structure and ground state.", "The crystal's relaxation began in space group Pbam with 28 atoms in the primitive cell, and ended within 0.03 Å of the higher symmetry of space group P4_2/mbc."]}, "run_times": {"this_property": ["r²SCAN+SOC single point with band energies, 12 runs (28 atoms, 16 k-points): from 26 s (bands at 6 k-points) to 3.5 min (bands at 56 k-points) on 16 vCPUs, summing to 19 min.", "Gaussian-process model of a hybrid's correction to the bands, 3 runs: 1 to 2 s each on 4 vCPUs (Intel Xeon), summing to 5 s.", "HSE06+SOC single point with band energies, 5 runs (28 atoms, 12 k-points, bands at 6 k-points, light settings): 2.0 to 3.3 min each on 32 vCPUs (AMD EPYC), summing to 13 min.", "BoltzTraP2, band interpolation and Boltzmann transport, 3 runs (28 atoms, 10 bands): from 11 s to 14 s (both of those: 395 irreducible k-points) on 4 vCPUs (AMD EPYC), summing to 37 s.", "BoltzTraP2, band interpolation and search for valleys (28 atoms, 10 bands, 177 irreducible k-points): 4 s on 4 vCPUs (AMD EPYC).", "Together these used 12 vCPU-hours."]}}